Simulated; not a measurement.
{"series": "decomposition of an adsorbed fragment, as the site changes (reaction: SnH₂* → SnH* + H*; crystal: Si; face: (001)-2×1; cover of the other sites: none; top layers: with its top layer of Ge)", "what_changes": "the site", "about": "These values are gathered from the members' own records, and the series may have further members that aren't given here. A pair of members is compared in the methods that have both. The methods disagree on it if two put it in opposite orders, each by more than any stated margin, and it's otherwise too close to tell if one is within that margin. Signs are counted likewise. A percentage is null where the mean size is within the margin. Agreement between methods doesn't show that they're right.", "quantities": [{"quantity": "the barrier from the lowest earlier minimum on the surface to the saddle, in eV", "methods_and_checks": ["Plane-wave PAW DFT on slabs in VASP 6.6.1, with no zero-point terms. A learned potential proposed the structures, r²SCAN+rVV10 converged them, and any other method is a single point on those. This sort of step missed our check against measurements. Against a barrier that we estimated from the measured lifetime of SiH₃ on Si(001) and an assumed prefactor, with zero-point terms added and the lowest of our mechanisms, r²SCAN+rVV10 was 0.34 eV too low (36% of its size). On the same structures the error was 0.34 eV (37%) in HSE06-D3(BJ), 0.53 eV (56%) in rev-vdW-DF2, 0.40 eV (43%) in RPBE. These checks, and any counts of repeated searches, are from calculations in our DFT code, another code. On our DFT code's structures for 81 cases, VASP's barriers and energies differed from that code's by a mean 0.016 eV in r²SCAN+rVV10 (1.4% of their mean size), by 0.009 eV or less in HSE06-D3(BJ) and RPBE (under 1%), and by 0.031 eV in rev-vdW-DF2 (3%). In the 38 quickest of 64 cases that were repeated whole, r²SCAN+rVV10's values differed by a median 0.013 eV (1%). But three of those searches ended with another path or site, and had values up to fourfold, or 1.5 eV, apart. RPBE has no dispersion term, so can put a state that dispersion binds, as it does a large adsorbed molecule, far too high. The methods' agreement is therefore also counted without it."], "members": [{"member": "bridging neighbouring atoms of two dimers in one row (Ge and Ge)", "r²SCAN+rVV10": 0.53, "HSE06-D3(BJ)": 0.6, "rev-vdW-DF2": 0.47, "RPBE": 0.53}, {"member": "bridging the two atoms of one dimer (Ge and Ge)", "r²SCAN+rVV10": 0.5, "HSE06-D3(BJ)": 0.58, "rev-vdW-DF2": 0.38, "RPBE": 0.46}], "agreement": {"margin": 0.03, "all methods but RPBE": {"on_each_member's_sign": {"agree": 2, "disagree": 0}, "on_each_pair's_order": {"agree": 0, "disagree": 0, "too_close_to_tell": 1}}, "all methods": {"on_each_member's_sign": {"agree": 2, "disagree": 0}, "on_each_pair's_order": {"agree": 0, "disagree": 0, "too_close_to_tell": 1}}, "HSE06-D3(BJ) against r²SCAN+rVV10": {"on_each_member's_sign": {"agree": 2, "disagree": 0}, "on_each_pair's_order": {"agree": 0, "disagree": 0, "too_close_to_tell": 1}, "mean_difference": 0.075, "mean_absolute_difference_as_percent_of_the_mean_size": 14.6, "mean_absolute_difference_in_changes_between_members_as_percent_of_their_mean_size": 33.3}, "rev-vdW-DF2 against r²SCAN+rVV10": {"on_each_member's_sign": {"agree": 2, "disagree": 0}, "on_each_pair's_order": {"agree": 0, "disagree": 0, "too_close_to_tell": 1}, "mean_difference": -0.09, "mean_absolute_difference_as_percent_of_the_mean_size": 17.5, "mean_absolute_difference_in_changes_between_members_as_percent_of_their_mean_size": 200.0}, "RPBE against r²SCAN+rVV10": {"on_each_member's_sign": {"agree": 2, "disagree": 0}, "on_each_pair's_order": {"agree": 0, "disagree": 0, "too_close_to_tell": 1}, "mean_difference": -0.02, "mean_absolute_difference_as_percent_of_the_mean_size": 3.9, "mean_absolute_difference_in_changes_between_members_as_percent_of_their_mean_size": 133.3}}}, {"quantity": "the largest rise on the whole way from the reactants to the products, any desorption included, in eV", "methods_and_checks": ["Plane-wave PAW DFT on slabs in VASP 6.6.1, with no zero-point terms. A learned potential proposed the structures, r²SCAN+rVV10 converged them, and any other method is a single point on those. This sort of step missed our check against measurements. Against a barrier that we estimated from the measured lifetime of SiH₃ on Si(001) and an assumed prefactor, with zero-point terms added and the lowest of our mechanisms, r²SCAN+rVV10 was 0.34 eV too low (36% of its size). On the same structures the error was 0.34 eV (37%) in HSE06-D3(BJ), 0.53 eV (56%) in rev-vdW-DF2, 0.40 eV (43%) in RPBE. These checks, and any counts of repeated searches, are from calculations in our DFT code, another code. On our DFT code's structures for 81 cases, VASP's barriers and energies differed from that code's by a mean 0.016 eV in r²SCAN+rVV10 (1.4% of their mean size), by 0.009 eV or less in HSE06-D3(BJ) and RPBE (under 1%), and by 0.031 eV in rev-vdW-DF2 (3%). In the 38 quickest of 64 cases that were repeated whole, r²SCAN+rVV10's values differed by a median 0.013 eV (1%). But three of those searches ended with another path or site, and had values up to fourfold, or 1.5 eV, apart. RPBE has no dispersion term, so can put a state that dispersion binds, as it does a large adsorbed molecule, far too high. The methods' agreement is therefore also counted without it."], "members": [{"member": "bridging neighbouring atoms of two dimers in one row (Ge and Ge)", "r²SCAN+rVV10": 0.53, "HSE06-D3(BJ)": 0.6, "rev-vdW-DF2": 0.47, "RPBE": 0.53}, {"member": "bridging the two atoms of one dimer (Ge and Ge)", "r²SCAN+rVV10": 0.5, "HSE06-D3(BJ)": 0.58, "rev-vdW-DF2": 0.38, "RPBE": 0.46}], "agreement": {"margin": 0.03, "all methods but RPBE": {"on_each_member's_sign": {"agree": 2, "disagree": 0}, "on_each_pair's_order": {"agree": 0, "disagree": 0, "too_close_to_tell": 1}}, "all methods": {"on_each_member's_sign": {"agree": 2, "disagree": 0}, "on_each_pair's_order": {"agree": 0, "disagree": 0, "too_close_to_tell": 1}}, "HSE06-D3(BJ) against r²SCAN+rVV10": {"on_each_member's_sign": {"agree": 2, "disagree": 0}, "on_each_pair's_order": {"agree": 0, "disagree": 0, "too_close_to_tell": 1}, "mean_difference": 0.075, "mean_absolute_difference_as_percent_of_the_mean_size": 14.6, "mean_absolute_difference_in_changes_between_members_as_percent_of_their_mean_size": 33.3}, "rev-vdW-DF2 against r²SCAN+rVV10": {"on_each_member's_sign": {"agree": 2, "disagree": 0}, "on_each_pair's_order": {"agree": 0, "disagree": 0, "too_close_to_tell": 1}, "mean_difference": -0.09, "mean_absolute_difference_as_percent_of_the_mean_size": 17.5, "mean_absolute_difference_in_changes_between_members_as_percent_of_their_mean_size": 200.0}, "RPBE against r²SCAN+rVV10": {"on_each_member's_sign": {"agree": 2, "disagree": 0}, "on_each_pair's_order": {"agree": 0, "disagree": 0, "too_close_to_tell": 1}, "mean_difference": -0.02, "mean_absolute_difference_as_percent_of_the_mean_size": 3.9, "mean_absolute_difference_in_changes_between_members_as_percent_of_their_mean_size": 133.3}}}, {"quantity": "the reaction energy, in eV", "methods_and_checks": ["Plane-wave PAW DFT on slabs in VASP 6.6.1, with no zero-point terms. A learned potential proposed the structures, r²SCAN+rVV10 converged them, and any other method is a single point on those. This sort of step missed our check against measurements. Against a barrier that we estimated from the measured lifetime of SiH₃ on Si(001) and an assumed prefactor, with zero-point terms added and the lowest of our mechanisms, r²SCAN+rVV10 was 0.34 eV too low (36% of its size). On the same structures the error was 0.34 eV (37%) in HSE06-D3(BJ), 0.53 eV (56%) in rev-vdW-DF2, 0.40 eV (43%) in RPBE. These checks, and any counts of repeated searches, are from calculations in our DFT code, another code. On our DFT code's structures for 81 cases, VASP's barriers and energies differed from that code's by a mean 0.016 eV in r²SCAN+rVV10 (1.4% of their mean size), by 0.009 eV or less in HSE06-D3(BJ) and RPBE (under 1%), and by 0.031 eV in rev-vdW-DF2 (3%). In the 38 quickest of 64 cases that were repeated whole, r²SCAN+rVV10's values differed by a median 0.013 eV (1%). But three of those searches ended with another path or site, and had values up to fourfold, or 1.5 eV, apart. RPBE has no dispersion term, so can put a state that dispersion binds, as it does a large adsorbed molecule, far too high. The methods' agreement is therefore also counted without it."], "members": [{"member": "bridging neighbouring atoms of two dimers in one row (Ge and Ge)", "r²SCAN+rVV10": -0.75, "HSE06-D3(BJ)": -0.72, "rev-vdW-DF2": -0.74, "RPBE": -0.59}, {"member": "bridging the two atoms of one dimer (Ge and Ge)", "r²SCAN+rVV10": -0.49, "HSE06-D3(BJ)": -0.46, "rev-vdW-DF2": -0.57, "RPBE": -0.45}], "agreement": {"margin": 0.03, "all methods but RPBE": {"on_each_member's_sign": {"agree": 2, "disagree": 0}, "on_each_pair's_order": {"agree": 1, "disagree": 0}}, "all methods": {"on_each_member's_sign": {"agree": 2, "disagree": 0}, "on_each_pair's_order": {"agree": 1, "disagree": 0}}, "HSE06-D3(BJ) against r²SCAN+rVV10": {"on_each_member's_sign": {"agree": 2, "disagree": 0}, "on_each_pair's_order": {"agree": 1, "disagree": 0}, "mean_difference": 0.03, "mean_absolute_difference_as_percent_of_the_mean_size": 4.8, "mean_absolute_difference_in_changes_between_members_as_percent_of_their_mean_size": 0.0}, "rev-vdW-DF2 against r²SCAN+rVV10": {"on_each_member's_sign": {"agree": 2, "disagree": 0}, "on_each_pair's_order": {"agree": 1, "disagree": 0}, "mean_difference": -0.035, "mean_absolute_difference_as_percent_of_the_mean_size": 7.3, "mean_absolute_difference_in_changes_between_members_as_percent_of_their_mean_size": 34.6}, "RPBE against r²SCAN+rVV10": {"on_each_member's_sign": {"agree": 2, "disagree": 0}, "on_each_pair's_order": {"agree": 1, "disagree": 0}, "mean_difference": 0.1, "mean_absolute_difference_as_percent_of_the_mean_size": 16.1, "mean_absolute_difference_in_changes_between_members_as_percent_of_their_mean_size": 46.2}}}]}